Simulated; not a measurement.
{"formula": "NaCuIn2S4", "space_group": "I-4", "property": "band gap", "method": {"name": "HSE06, without phonons or spin–orbit coupling, but for the values that name the coupling", "program": "dft", "known_error": "In our tests on 80 compounds of Cu or Ag, HSE06 missed the measured gap by 0.35 eV on average, and was usually too narrow."}, "structure": {"cell": {"a": 5.795, "c": 11.307}, "sites": [["Na", "2a", 0, 0, 0], ["Cu", "2c", 0, 0.5, 0.25], ["In", "2b", 0, 0, 0.5], ["In", "2d", 0, 0.5, 0.75], ["S", "8g", 0.2244, 0.248, 0.3632]], "relaxed_in": "r²SCAN", "starting_structure": "a calculated one, made by putting other elements into a structure from the Materials Project or the Crystallography Open Database and relaxing it with the learned potential PET-OMat"}, "values": {"band_gap_eV": 1.76, "gap_type": "direct", "valence_top_at": "Γ", "conduction_bottom_at": "Γ", "least_direct_gap_eV": 1.76, "band_gap_with_spin_orbit_eV": 1.75}, "ground_state": {"method": "r²SCAN", "program": "dft", "energy_above_hull_meV_per_atom": 52, "band_gap_eV": 0.88, "magnetic_order": "none"}, "notes_on_the_results": {"notes": ["The gap with spin–orbit coupling is HSE06's, less the 0.01 eV that the coupling takes from the gap in r²SCAN on this structure."]}, "run_times": {"this_property": ["HSE06 single point with band energies (8 atoms, 75 k-points, bands at 4 k-points): 62 s on 16 vCPUs (Intel Xeon).", "r²SCAN+SOC single point with band energies (8 atoms, 75 k-points, with a search for the band edges over many further k-points): 27 s on 16 vCPUs (Intel Xeon).", "Together these used 24 vCPU-minutes.", "Of these, the runs added for a study of the band edges with spin–orbit coupling (methods run: r²SCAN+SOC) used 7.2 vCPU-minutes.", "A calculation may also rest on runs that weren't added for it."]}}